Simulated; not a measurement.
{"formula": "La2MgIn8", "space_group": "P4/mmm", "property": "plasma frequency and Fermi velocity", "method": {"name": "r²SCAN", "program": "The DFT code and BoltzTraP2 26.3.1", "known_error": "In our tests on 28 metals, its plasma frequencies missed the measured ones by 13% in the median and were mostly too high, most of all in the magnets Fe and FeSn, at 1.7 and 2.6 times the measured."}, "notes": ["BoltzTraP2 interpolated the bands from 3040 irreducible k-points. The sums over the Fermi surface are at 300 K, without spin–orbit coupling. The plasma frequency is Drude's, unscreened. All electrons are taken to have one mean free path λ, which isn't calculated. Correlations that make electrons heavier are left out."], "structure": {"cell": {"a": 4.893, "c": 12.397}, "sites": [["La", "2g", 0, 0, 0.3113], ["Mg", "1a", 0, 0, 0], ["In", "2e", 0, 0.5, 0.5], ["In", "2h", 0.5, 0.5, 0.3111], ["In", "4i", 0, 0.5, 0.1289]], "relaxed_in": "r²SCAN", "starting_structure": "a calculated one from the Alexandria database"}, "values": {"plasma_frequency_eV": 4.83, "rms_fermi_velocity_1e5_m_per_s": 7.26, "resistivity_times_mean_free_path_1e-16_ohm_m2": 16.6, "lowest_plasma_frequency_eV": 4.7, "highest_plasma_frequency_eV": 4.89, "resistivity_times_mean_free_path_along_best_axis_1e-16_ohm_m2": 16.6, "resistivity_times_mean_free_path_along_worst_axis_1e-16_ohm_m2": 16.7}, "ground_state": {"method": "r²SCAN", "program": "dft", "energy_above_hull_meV_per_atom": 25, "magnetic_order": "none"}, "notes_on_the_results": {"notes": ["The plasma frequency is 4.89 eV in the ab plane and 4.70 along c, with a root mean square of 4.83. On their own k-mesh, these sums have 0.46 states per eV and atom at the Fermi level.", "The resistivity times λ is 16.6 × 10⁻¹⁶ Ω m² in the ab plane and 16.7 along c, with a harmonic mean of 16.6."]}, "run_times": {"this_property": ["r²SCAN single point with band energies (11 atoms, 144 k-points, bands at 40 k-points): 19 s on 4 vCPUs (AMD EPYC).", "r²SCAN single point with band energies, 11 runs (11 atoms, 144 k-points): from 12 s (bands at 84 k-points) to 65 s (bands at 1,520 k-points) on 16 vCPUs, summing to 6.3 min.", "BoltzTraP2, band interpolation and Boltzmann transport, 6 runs (11 atoms): from 6 s (5 bands, 40 irreducible k-points) to 75 s (6 bands, 3,040 irreducible k-points) on 4 vCPUs, summing to 2.0 min.", "Together these used 1.8 vCPU-hours."]}}